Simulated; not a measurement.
{"material": "amorphous SiO₂/largely crystalline HfO₂ with an oxide layer of 75% Gd and 25% Li", "family": "dipole layers between amorphous silica and largely crystalline hafnia", "design": {"dopant": "Gd", "codopant": "Li", "share": 25}, "added_cations_1e14_per_cm2": {"Gd": 5.44, "Li": 1.81}, "method": "Learned potentials made this structure. NEP89 quenched the two films, and PET-MAD relaxed them, and then, with every mass set to 25 u, melted the middle of the stack at 5000 K, held it at 3200 K for 4.5 ps, cooled it to 1400 K in 9 ps and then to 100 K, and relaxed it. r²SCAN in VASP at 420 eV (PAW, Γ point, dipole correction) then relaxed it for up to 12 steps, towards 0.12 eV/Å. Atoms tagged 0 stayed where the potentials put them, and those tagged 2 moved as one body. A threshold shift is the vacuum step of a blank, which is the same stack with a layer of HfO₂, less this stack's. The learned potential is poor for open 4f shells, so it melted Y in place of Gd, and only the DFT relaxation tells the two apart. There Gd is trivalent, with its 4f electrons held in the core, so their levels are left out of the gap. Our DFT code has no PAW file of Eu, Gd or Yb with 4f in the core, so VASP calculated these cells. The undoped ones are our DFT code's.", "check_against_measurements": "This method missed its check: for six elements, differences between mean shifts were 0.32 V off, where 0.25 was allowed and predicting no change gives 0.44. That supports a large change's direction, and not its size. The other quantities are unchecked. Measured with Gd alone, in other stacks: about −0.35 V from a cap of unknown dose, though +0.11 V without the gate's silicon overlayer (Caraveo-Frescas et al., Applied Physics Letters, 2012). No measured shift was compared for Li.", "limits": "There is no silicon channel, gate metal or fixed charge, and the layer was put at the interface by hand. The potentials have no explicit long-range electrostatics. PET-MAD's energies favour large dipoles more than r²SCAN's do, so it probably exaggerates differences between layers. The slab's free faces can set its gap. The melt's height is fixed by an assumed volume for each oxide, which the added thickness mostly repeats.", "note": "This is one small glass. Its step scatters from glass to glass by 0.6 to 1.2 V, depending on the layer, so only the mean of many is a prediction. A state's shares are of its weight inside VASP's PAW spheres, and another division would give other shares.", "zero_of_the_shifts": "The blank only adds HfO₂ to HfO₂, which should shift nothing, yet its vacuum step lies 0.26 ± 0.05 V from that of the stack with no layer, for an unknown cause. So the zero of these shifts is unsure by about that much, and those from the blank were mostly more negative than the measured ones.", "threshold_shift_of_all_cells_V": {"mean": -0.629, "standard_error": 0.085, "cells": 126, "mean_from_the_stack_with_no_layer": -0.366}, "r2SCAN": {"vacuum_step_hafnia_less_silica_eV": 0.397, "slab_gap_eV": 3.312, "highest_filled_state_shares": {"O": 0.92, "Si": 0.0, "Hf": 0.08, "Gd": 0.01, "Li": 0.0}, "lowest_empty_state_shares": {"O": 0.61, "Si": 0.35, "Hf": 0.0, "Gd": 0.04, "Li": 0.0}, "threshold_shift_V": -1.749, "largest_force_left_eV_per_angstrom": 0.364, "dopants": {"Gd": {"effective_coordination_number": 5.17, "oxygen_bond_angstrom": 2.282, "share_of_its_oxygens_on_Si": 0.43, "share_of_its_oxygens_on_Hf": 0.57}, "Li": {"effective_coordination_number": 2.95, "oxygen_bond_angstrom": 1.973, "share_of_its_oxygens_on_Si": 0.17, "share_of_its_oxygens_on_Hf": 0.83}}, "Si_O_Si_bridges": 44, "oxygens_on_one_Si": 8, "O_O_bonds": 0}, "structure_from_the_learned_potentials": {"cell_angstrom": [10.5, 10.5, 29.0], "elements": "O O O O Si O O Si O Si O Si O O O O O Si Si O O Si Si Si O Si O O O Si O O O Si Si O O O Si O Si O O Si O Si O O Si O O O O O Si O O O O O O Si O Si Si O O O Si O O Si O O Hf O O O O O Hf O Hf Hf O O O Hf Hf O Hf Hf O O Hf Hf O O O O O O O O O Hf O O Hf Hf O O O O O O O Hf O O O Hf Hf Hf O Hf Hf O O O Hf O O O Hf O O O Hf O Hf O Hf O Gd Gd O Gd O O Gd O Li Li O O O O O Gd O Gd", "tags": "111010101100111010101010011111110101000001110000000000011001110011110001112212122212112122222111111122121221212212112121112111222212211221112122111111111111111111", "positions_angstrom": [[2.893, 6.368, 11.609], [8.242, 7.205, 10.239], [9.503, 0.106, 11.566], [5.884, 2.443, 5.718], [2.397, 3.122, 11.495], [0.564, 1.267, 5.633], [7.061, 0.413, 12.058], [8.22, 1.629, 8.518], [0.48, 6.444, 12.491], [4.155, 5.496, 10.888], [4.979, 0.571, 7.484], [3.121, 4.092, 7.901], [4.373, 0.288, 12.588], [0.413, 9.285, 9.712], [1.36, 9.939, 12.01], [8.508, 2.124, 5.479], [8.956, 7.181, 13.828], [9.2, 8.319, 6.096], [1.464, 8.167, 9.222], [8.0, 7.351, 5.49], [5.4, 0.766, 10.096], [5.835, 0.018, 8.737], [10.138, 6.054, 13.864], [1.862, 1.843, 8.996], [3.276, 1.653, 5.85], [4.427, 7.866, 9.218], [8.296, 1.931, 10.073], [3.494, 4.91, 9.347], [6.888, 4.214, 13.629], [1.364, 5.911, 11.241], [1.285, 4.291, 11.094], [1.006, 6.733, 9.866], [7.012, 6.582, 7.767], [8.358, 3.472, 13.729], [3.934, 6.487, 6.388], [3.004, 8.533, 9.734], [9.583, 1.3, 7.715], [5.411, 6.386, 5.694], [4.66, 1.943, 6.668], [0.157, 7.94, 5.446], [6.974, 6.236, 6.165], [2.048, 2.321, 12.807], [2.888, 2.213, 10.19], [8.346, 1.272, 11.539], [1.915, 0.639, 7.904], [9.534, 1.0, 6.112], [1.792, 3.168, 8.033], [2.84, 7.321, 5.529], [8.152, 7.243, 8.727], [7.395, 0.229, 8.33], [2.162, 9.77, 5.643], [4.149, 7.168, 7.83], [7.429, 4.682, 5.847], [3.195, 5.057, 6.613], [1.643, 8.293, 6.026], [5.752, 2.523, 12.042], [4.98, 6.813, 10.27], [9.048, 9.944, 5.845], [7.467, 2.858, 7.76], [9.465, 4.62, 13.649], [5.463, 5.358, 12.086], [5.526, 0.957, 11.706], [4.41, 3.12, 7.757], [1.981, 0.748, 6.259], [5.313, 3.866, 12.846], [0.629, 1.376, 9.996], [5.6, 8.949, 8.972], [3.768, 3.998, 11.726], [7.337, 3.072, 6.152], [9.196, 7.953, 7.699], [1.437, 8.235, 7.623], [0.476, 10.478, 10.795], [3.071, 7.411, 16.248], [7.649, 0.482, 19.492], [2.277, 0.544, 23.126], [0.524, 6.943, 23.55], [1.344, 8.62, 14.294], [2.28, 9.791, 21.541], [8.544, 7.533, 17.033], [5.778, 9.798, 21.538], [9.276, 0.545, 23.124], [5.777, 7.271, 21.739], [9.763, 0.093, 19.562], [5.777, 0.548, 23.122], [8.078, 5.733, 18.994], [9.444, 10.029, 17.732], [5.777, 2.021, 21.732], [7.817, 9.307, 16.449], [7.528, 8.385, 22.022], [7.528, 4.502, 23.495], [5.777, 5.797, 23.127], [0.529, 3.13, 22.024], [4.028, 4.502, 23.498], [0.568, 3.488, 19.922], [9.162, 7.348, 18.838], [1.927, 9.416, 16.051], [0.517, 6.004, 15.21], [2.443, 6.72, 19.045], [5.718, 6.2, 15.81], [3.001, 9.94, 17.79], [0.527, 4.5, 23.495], [9.278, 7.266, 21.729], [5.13, 0.99, 18.831], [7.53, 6.945, 23.549], [7.637, 8.398, 19.825], [7.528, 3.135, 22.021], [2.277, 7.263, 21.736], [5.962, 8.908, 17.446], [4.026, 8.383, 22.026], [9.201, 4.139, 19.357], [7.528, 9.753, 23.497], [0.526, 9.75, 23.492], [7.542, 3.175, 19.953], [2.277, 2.014, 21.734], [1.131, 0.749, 19.132], [4.158, 8.744, 19.91], [4.025, 6.943, 23.554], [3.179, 1.458, 18.414], [9.278, 2.017, 21.734], [6.75, 8.64, 14.903], [3.407, 3.163, 19.545], [2.101, 4.707, 19.413], [4.027, 3.134, 22.024], [4.909, 8.12, 15.754], [3.678, 9.807, 15.027], [2.232, 8.707, 19.211], [2.277, 5.794, 23.127], [5.777, 4.549, 21.54], [4.027, 1.694, 23.55], [4.029, 9.752, 23.499], [6.95, 2.08, 18.282], [7.526, 1.695, 23.547], [9.275, 9.794, 21.539], [9.072, 2.611, 18.014], [5.982, 9.659, 19.382], [9.278, 4.543, 21.538], [0.527, 1.692, 23.553], [0.127, 5.682, 18.514], [1.456, 6.367, 16.932], [2.528, 4.705, 17.373], [9.277, 5.796, 23.121], [6.188, 3.721, 17.428], [0.528, 8.38, 22.021], [2.28, 4.542, 21.542], [4.501, 4.279, 16.337], [9.998, 9.119, 13.386], [1.299, 0.771, 15.624], [9.746, 1.359, 16.326], [9.04, 10.178, 14.955], [3.523, 2.191, 16.638], [3.168, 8.83, 12.926], [0.948, 8.268, 17.46], [6.996, 5.622, 17.4], [7.425, 0.991, 14.767], [4.708, 7.618, 13.733], [7.318, 0.821, 16.687], [0.226, 8.636, 19.897], [8.495, 2.562, 15.012], [4.479, 3.486, 14.217], [3.161, 1.536, 14.485], [8.675, 2.503, 12.472], [6.653, 6.637, 13.749]]}, "structure_after_r2SCAN": {"cell_angstrom": [10.5, 10.5, 29.0], "elements": "O O O O Si O O Si O Si O Si O O O O O Si Si O O Si Si Si O Si O O O Si O O O Si Si O O O Si O Si O O Si O Si O O Si O O O O O Si O O O O O O Si O Si Si O O O Si O O Si O O Hf O O O O O Hf O Hf Hf O O O Hf Hf O Hf Hf O O Hf Hf O O O O O O O O O Hf O O Hf Hf O O O O O O O Hf O O O Hf Hf Hf O Hf Hf O O O Hf O O O Hf O O O Hf O Hf O Hf O Gd Gd O Gd O O Gd O Li Li O O O O O Gd O Gd", "tags": "111010101100111010101010011111110101000001110000000000011001110011110001112212122212112122222111111122121221212212112121112111222212211221112122111111111111111111", "positions_angstrom": [[2.962, 6.315, 11.563], [8.284, 7.217, 10.236], [9.494, 0.021, 11.464], [5.884, 2.443, 5.718], [2.429, 3.092, 11.475], [0.564, 1.267, 5.633], [7.023, 0.228, 11.854], [8.22, 1.629, 8.518], [0.556, 6.462, 12.368], [4.232, 5.437, 10.852], [4.979, 0.571, 7.484], [3.121, 4.092, 7.901], [4.365, 0.186, 12.519], [0.468, 9.256, 9.714], [1.388, 9.972, 12.004], [8.508, 2.124, 5.479], [9.038, 7.154, 13.722], [9.2, 8.319, 6.096], [1.514, 8.152, 9.212], [8.0, 7.351, 5.49], [5.312, 0.776, 10.038], [5.835, 0.018, 8.737], [10.176, 5.994, 13.684], [1.862, 1.843, 8.996], [3.276, 1.653, 5.85], [4.467, 7.85, 9.218], [8.302, 1.936, 10.078], [3.528, 4.897, 9.324], [6.931, 4.091, 13.585], [1.436, 5.871, 11.156], [1.336, 4.258, 11.026], [1.088, 6.684, 9.777], [7.012, 6.582, 7.767], [8.447, 3.445, 13.673], [3.934, 6.487, 6.388], [3.047, 8.52, 9.742], [9.583, 1.3, 7.715], [5.411, 6.386, 5.694], [4.66, 1.943, 6.668], [0.157, 7.94, 5.446], [6.974, 6.236, 6.165], [2.038, 2.296, 12.77], [2.909, 2.181, 10.166], [8.312, 1.147, 11.493], [1.915, 0.639, 7.904], [9.534, 1.0, 6.112], [1.792, 3.168, 8.033], [2.84, 7.321, 5.529], [8.152, 7.243, 8.727], [7.395, 0.229, 8.33], [2.162, 9.77, 5.643], [4.149, 7.168, 7.83], [7.429, 4.682, 5.847], [3.195, 5.057, 6.613], [1.643, 8.293, 6.026], [5.795, 2.408, 12.001], [5.031, 6.782, 10.246], [9.048, 9.944, 5.845], [7.467, 2.858, 7.76], [9.434, 4.635, 13.24], [5.565, 5.235, 11.97], [5.509, 0.862, 11.646], [4.41, 3.12, 7.757], [1.981, 0.748, 6.259], [5.389, 3.768, 12.788], [0.625, 1.37, 9.974], [5.63, 8.94, 8.956], [3.813, 3.946, 11.69], [7.337, 3.072, 6.152], [9.196, 7.953, 7.699], [1.437, 8.235, 7.623], [0.498, 10.468, 10.777], [3.154, 7.28, 16.14], [7.76, 0.49, 19.359], [2.416, 0.539, 22.935], [0.663, 6.938, 23.359], [1.381, 8.464, 14.238], [2.419, 9.786, 21.351], [8.609, 7.556, 16.789], [5.917, 9.793, 21.347], [9.415, 0.54, 22.933], [5.916, 7.266, 21.548], [9.831, 0.086, 19.404], [5.916, 0.543, 22.932], [8.239, 5.786, 18.784], [9.502, 9.937, 17.599], [5.916, 2.016, 21.542], [7.853, 9.342, 16.296], [7.667, 8.38, 21.831], [7.667, 4.498, 23.304], [5.916, 5.792, 22.936], [0.668, 3.126, 21.833], [4.167, 4.497, 23.308], [0.661, 3.494, 19.759], [9.329, 7.399, 18.554], [2.013, 9.266, 15.976], [0.54, 5.789, 15.02], [2.638, 6.548, 18.849], [5.834, 6.143, 15.695], [2.998, 9.84, 17.73], [0.666, 4.496, 23.304], [9.417, 7.261, 21.538], [5.213, 0.911, 18.685], [7.669, 6.94, 23.358], [7.816, 8.423, 19.611], [7.667, 3.13, 21.83], [2.416, 7.258, 21.545], [6.032, 8.9, 17.287], [4.165, 8.378, 21.835], [9.3, 4.176, 19.2], [7.666, 9.748, 23.306], [0.665, 9.745, 23.302], [7.64, 3.224, 19.799], [2.416, 2.009, 21.543], [1.061, 0.927, 18.771], [4.304, 8.656, 19.738], [4.164, 6.938, 23.363], [3.235, 1.368, 18.282], [9.417, 2.012, 21.543], [6.802, 8.609, 14.758], [3.532, 3.091, 19.354], [2.219, 4.594, 19.231], [4.166, 3.129, 21.833], [5.005, 8.036, 15.643], [3.739, 9.655, 14.95], [2.39, 8.467, 19.08], [2.416, 5.789, 22.936], [5.916, 4.544, 21.349], [4.166, 1.689, 23.359], [4.168, 9.747, 23.308], [7.035, 2.081, 18.193], [7.665, 1.69, 23.356], [9.414, 9.789, 21.348], [9.124, 2.616, 17.921], [6.102, 9.634, 19.232], [9.417, 4.538, 21.347], [0.666, 1.687, 23.362], [0.233, 5.661, 18.301], [1.501, 6.201, 16.724], [2.507, 4.543, 17.178], [9.416, 5.792, 22.93], [6.253, 3.675, 17.303], [0.667, 8.375, 21.83], [2.418, 4.538, 21.352], [4.548, 4.258, 16.226], [10.036, 9.128, 13.35], [1.401, 0.588, 15.468], [9.956, 1.362, 16.32], [9.072, 10.268, 14.859], [3.602, 2.08, 16.527], [3.179, 8.67, 12.85], [1.0, 8.085, 17.33], [7.074, 5.57, 17.27], [7.654, 1.194, 14.772], [4.777, 7.503, 13.634], [7.393, 0.851, 16.584], [0.409, 8.639, 19.725], [8.764, 2.764, 15.06], [4.537, 3.395, 14.135], [3.222, 1.406, 14.389], [8.606, 2.228, 12.607], [6.756, 6.575, 13.644]]}, "run_times": ["melt and quench of 2 cells with the learned potential PET-MAD, 64 runs (162 atoms): 2,185 to 7,418 s each on 4 vCPUs (AMD EPYC, Intel Xeon).", "r²SCAN relaxation in VASP, 126 runs (162 atoms): 1,263 to 5,955 s each on 16 vCPUs (AMD EPYC, Intel Xeon).", "HSE06 single point in VASP, 4 runs (162 atoms): 1,555 to 2,656 s each on 16 vCPUs (AMD EPYC)."]}